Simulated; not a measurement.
{"formula": "Na2UCl6", "space_group": "P4_2/mnm", "property": "band gap", "method": {"name": "HSE06, without phonons or spin–orbit coupling", "program": "dft", "known_error": "We have no test on such magnets, and in our tests on four magnetic dioxides of actinides HSE06 missed the measured gap by 0.3 eV on average."}, "notes": ["The least direct gap is taken within one spin.", "Spin–orbit coupling, which is left out, splits a partly filled f shell, and may change this gap markedly.", "The remaining notes are on the crystal's structure and ground state.", "The ground state's moments on uranium are the spins alone, without the orbital moments that spin–orbit coupling brings. The real moments on uranium, and their order, may be quite different, or they may vanish.", "r²SCAN+U can choose the wrong magnetic order, or give one to a crystal that really has none."], "caution": "The crystal's structure or ground state is in some doubt; see the notes after the results.", "values": {"band_gap_eV": 3.15, "gap_type": "indirect", "valence_top_at": "M", "conduction_bottom_at": "Γ", "least_direct_gap_eV": 3.2, "least_direct_gap_at": "M", "band_gap_with_spin_orbit_eV": null, "sizes_of_the_largest_moments_within_atomic_spheres_μB": {"U": 1.87}}, "structure": {"cell": {"a": 6.48, "c": 12.299}, "sites": [["Na", "4e", 0, 0, 0.335], ["U", "2a", 0, 0, 0], ["Cl", "4f", 0.2892, 0.2892, 0], ["Cl", "8j", 0.3047, 0.3047, 0.3425]], "relaxed_in": "r²SCAN+U (U = 1 eV on uranium)", "starting_structure": "a calculated one from the Open Quantum Materials Database"}, "ground_state": {"method": "r²SCAN+U", "program": "dft", "energy_above_hull_meV_per_atom": 0, "band_gap_eV": 1.85, "band_gap_with_spin_orbit_eV": 1.78, "magnetic_order": "ferromagnetic", "kind_of_order_is_decided_in_this_method": false}, "notes_on_the_results": {"notes": ["Both edges belong to the majority spin.", "HSE06 with spin–orbit coupling isn't set up here for magnets. The change that the coupling makes in r²SCAN+U would leave a gap of 3.08 eV, but what it does to this partly filled shell there needn't hold in HSE06.", "The remaining notes are on the crystal's structure and ground state.", "The magnetic order is undecided, since the lowest states are too close to rank with confidence.", "An order of the f orbitals shifts atoms by up to 0.03 Å, which is averaged out in the structure that is given."]}, "run_times": {"this_property": ["HSE06 single point with band energies (18 atoms, 18 k-points, bands at 5 k-points, spin-polarised): 8.6 min on 16 vCPUs (Intel Xeon).", "HSE06 single point with band energies (18 atoms, 18 k-points, bands at 5 k-points, spin-polarised): 4.1 min on 32 vCPUs (Intel Xeon).", "PBEsol+U single point, 2 runs (18 atoms, 8 k-points, spin-polarised): 22 s to 3.8 min each on 4 vCPUs (Intel Xeon).", "PBEsol+U search for the lowest filling of the orbitals (18 atoms, 8 k-points, spin-polarised, light settings): 4.4 min on 4 vCPUs (Intel Xeon).", "Together these used 5.1 vCPU-hours."]}}